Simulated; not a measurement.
{"fragment": "Zn(acac)", "formula": "ZnC5H7O2", "abbreviations": {"acac": "acetylacetonate, C5H7O2"}, "face": "Co(0001)", "about": "Part of a network of reactions for the thermal atomic layer deposition of Co on itself. The slab was cut from the crystal at rev-vdW-DF2's lattice (a = 2.478, c = 4.003 Å), and is 6.0 Å thick, with its lowest 50% of atoms held. It's a magnet in rev-vdW-DF2, with up to 1.7 μB on an atom, and the learned potentials that proposed its structures take no spin. In rev-vdW-DF2's tests of this slab with Cl, CO and an adatom, a finer k-mesh than the energies' moved an energy of adsorption by up to 0.02 eV (1.2%), a wider cell (where the site was the same) by 0.01 eV (0.7%), and more held layers by 0.02 eV (0.9%), where the percentages are of those energies' mean size. r²SCAN+rVV10 makes the clean slab a stronger magnet than rev-vdW-DF2 does (1.80 μB an atom against 1.67), and can stand apart on it: counted from CH₄ and H₂, it puts a C atom 0.67 eV higher, against at most 0.13 on the pure metals without spin.", "method": "Plane-wave PAW DFT. rev-vdW-DF2 made the structures and vibrations, from starts that learned potentials proposed, and r²SCAN+rVV10, optB88-vdW and RPBE are single points on those structures. optB88-vdW is close kin to rev-vdW-DF2, so their agreement shows little, and RPBE has no dispersion, so it binds large fragments too weakly. A star marks what is adsorbed. Each fragment is alone in its cell on a clean face, where a film that grows is crowded and rough. Energies are electronic, with no zero-point energy unless they say so. The slab is Co64, with its lowest 32 atoms held, in a cell of 0.85 nm² by 25 Å, with a dipole correction. Its k-mesh is 2×2 shifted for structures and 3×3 shifted for energies, which are extrapolated from a Gaussian smearing of 0.2 eV. Each energy had a search for lower electronic states. rev-vdW-DF2's also tested for a magnet, and the other methods have spin only where it found one. Free molecules and solids were relaxed in rev-vdW-DF2 too, in cells and meshes of their own, and each method has one cutoff for them and the slab. Atoms count as bonded within 1.22 times the sum of their covalent radii plus 0.1 Å, and hollows of different stacking aren't told apart. Wavenumbers are with the slab held still, so by the reduced mass the stretch of a bond to one of its atoms is too low, by up to about half where that atom is much the lighter.", "search": "The learned potential PET-MAD relaxed 112 starts, which were made by docking it at random sites. It then tried 96 changes to the lowest. Another learned potential relaxed 144 more starts. DFT relaxed 5 of the proposed structures.", "known_errors": ["Against 9 binding energies of H, O and small molecules on Ru, Rh and Ir, derived from measurements, the mean absolute error was 0.33 eV (29% of the mean size) in rev-vdW-DF2, 0.49 (43%) in r²SCAN+rVV10, 0.33 (29%) in optB88-vdW and 0.29 (25%) in RPBE. In rev-vdW-DF2, all of them were too strong. RPBE's error is mostly that of NH₃ and two alkanes, which it binds too weakly or not at all. In rev-vdW-DF2, 7 differences between them of over 0.2 eV (0.61 on average) were 25% off, and 100% had the right sign. So rev-vdW-DF2 missed our pass mark (0.2 eV and 25%, with differences under 50% off and 85% right in sign). Trends between faces are barely tested. No measured case had a halogen, a precursor or a large ligand, or was on Mo or a compound.", "In all 26 whole reactions that were checked against tabulated enthalpies (of metal halides, carbonyls and RuO₄), all four methods put the way from the gaseous precursor to the film too far uphill, by a mean 1.6 to 1.9 eV a molecule (47% to 57% of the mean size). Their spread doesn't show this error, and how it's shared among the steps is unknown.", "A random 75 early fragments were searched again, about three times as hard and from another seed. In rev-vdW-DF2 that found a state over 0.1 eV lower (3% of a mean formation energy) in 6 of them, by at most 0.8 eV. The larger ones among them had had about 50 to 65 starts on PET-MAD, where later ones have 112."], "first_starts_that_became_something_else_on_PET-MAD": {"Zn* + acac*": 15, "Zn(CH3C(O)CHC(CH2)O)* + H*": 7, "Zn(CH3C(O)CC(CH3)O)* + H*": 6, "Zn* + CH3C(O)CHC(CH2)O* + H*": 2, "others": 1}, "formation_energy_eV": {"reaction": "Zn(solid) + 5 CH4(g) + 2 H2O(g) → Zn(acac)* + 8.5 H2(g)", "rev-vdW-DF2": 3.89, "r²SCAN+rVV10": 4.4, "optB88-vdW": 3.64, "RPBE": 5.55, "range": "1.91 eV, 44% of their mean size (0.76 eV without RPBE)", "signs": "agree"}, "in_rev-vdW-DF2": {"bonded": "Zn to 3 Co; O to 1 Co", "bonds_to_the_slab_Å": {"Zn1–Co(s)": [2.48, 2.48, 2.56], "O15–Co(s)": [2.11]}, "own_bonds_Å": {"C2–C6": 1.51, "Zn1–O7": 1.92, "C6–O7": 1.29, "C6–C8": 1.41, "C8–C10": 1.41, "C10–C11": 1.5, "Zn1–O15": 2.17, "C10–O15": 1.29}, "bader_charge_e": -0.02, "bader_charges_e": {"Zn1": 0.66, "C2": 0.02, "C6": 0.76, "O7": -1.15, "C8": -0.05, "C10": 0.73, "C11": 0.0, "O15": -1.16}, "work_function_eV": {"clean": 5.21, "with_it": 3.86}, "d_band_centre_of_the_bonded_atoms_when_clean_eV": -1.39, "moment_of_the_cell_μB": {"clean": 106.89, "with_it": 106.49}, "largest_move_of_a_slab_atom_Å": 0.15, "wavenumbers_cm-1": "44 48 51 65 76 95 122 124 129 165 174 198 249 282 406 429 536 550 637 655 779 919 934 996 1001 1011 1015 1191 1249 1329 1347 1366 1403 1414 1421 1431 1513 1525 2893 2934 2957 3011 3037 3051 3110", "poses_and_their_eV_above_it_on_the_structures_mesh": [["Zn to 3 Co; O to 1 Co", 0.0], ["Zn to 3 Co; C to 1 Co (×2); O to 3 Co", 0.16], ["Zn to 3 Co", 0.16], ["Zn to 3 Co; C to 1 Co (×2); O to 3 Co", 0.18]], "structure_Å": "Zn1 0.00 0.00 2.03; C2 -0.28 0.06 6.24; H3 -0.16 -1.03 6.38; H4 0.70 0.52 6.43; H5 -1.01 0.44 6.97; C6 -0.69 0.33 4.82; O7 0.14 -0.11 3.94; C8 -1.90 1.00 4.57; H9 -2.47 1.30 5.45; C10 -2.46 1.35 3.33; C11 -3.76 2.07 3.27; H12 -4.17 2.28 4.27; H13 -3.64 3.03 2.72; H14 -4.49 1.48 2.70; O15 -1.89 1.07 2.20; Co(s) 1.41 -0.82 0.05; Co(s) 0.23 1.34 -0.05; Co(s) -1.05 -0.87 -0.05; Co(s) -2.29 1.32 0.15"}, "doubts": ["Some of these results are doubtful; see the notes after them."], "notes_on_the_results": {"doubts": ["In DFT 1 of its 5 starts didn't stay whole, and the lowest of those became Zn* + acac*, so this minimum may be a high and short-lived one, whose energy is no guide to how strongly the face binds it."]}, "run_times": ["a search for a fragment's poses with the learned potential PET-MAD (79 atoms): 995 s on 16 vCPUs (Intel Xeon).", "relaxations with a learned potential, and not DFT (79 atoms): 28 s on one shared H100.", "rev-vdW-DF2 relaxation of a slab, 6 runs (64 to 79 atoms): 82 to 691 s each on 16 vCPUs (AMD EPYC, Intel Xeon).", "rev-vdW-DF2 single point on a slab, with a search for lower electronic states, 3 runs (64 to 79 atoms): 125 to 431 s each on 16 vCPUs (AMD EPYC, Intel Xeon).", "r²SCAN+rVV10 single point on a slab, with a search for lower electronic states, 2 runs (64 to 79 atoms): 301 to 1,103 s each on 16 vCPUs (AMD EPYC, Intel Xeon).", "optB88-vdW single point on a slab, with a search for lower electronic states, 2 runs (64 to 79 atoms): 136 to 308 s each on 16 vCPUs (AMD EPYC).", "RPBE single point on a slab, with a search for lower electronic states, 2 runs (64 to 79 atoms): 103 to 505 s each on 16 vCPUs (AMD EPYC, Intel Xeon).", "rev-vdW-DF2 force constants of an adsorbate by finite differences in the DFT code, 3 runs (79 atoms): 585 to 1,047 s each on 16 vCPUs (AMD EPYC, Intel Xeon)."]}